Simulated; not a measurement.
{"material": "amorphous Ti₀.₈Hf₀.₂O₂ on GaN", "family": "amorphous insulators on GaN and silicon carbide", "design": {"channel": "GaN", "host": "Ti", "guest": "Hf", "share": 0.2, "nitrogen": 0}, "what": "one periodic stack of amorphous Ti₀.₈Hf₀.₂O₂ and GaN(0001), with two interfaces", "formula": "Ga120Hf7Ti28H18N120O79", "method": "Quenched from the melt with the learned potential PET-MAD, and partly relaxed in r²SCAN with the channel's inner planes held. The barriers use this stack's line-up, HSE06 edges for the channel, and dielectric-dependent PBE0 edges for the vibrating glass. The channel is two mirrored halves, whose backs are capped with hydrogen and face each other across a gap.", "check_against_measurements": {"summary": "Barriers for holes were compared with 18 photoemission values from three groups, mostly of simple oxides on GaN. A change of insulator within one group's values was 0.63 eV off, against 1.03 eV for predicting no change, but among the metal oxides alone it was hardly better than predicting no change. Barriers for electrons failed the same check (1.6 eV off, no better than no change), and oxynitrides, the interface's own dipole and the other properties are unchecked.", "properties": {"barrier for holes": {"bar": "missed, with an error in a change of 0.63 eV, where 0.5 was allowed and predicting no change gives 1.03", "least_change_taken_as_resolved": "0.65 eV"}}, "failed": {"barrier for electrons": "an error in a change of 1.63 eV, against a bar of 0.50 and 1.60 for predicting no change"}}, "known_limit": "Against 12 measured cases on GaN and SiC, ten of this method's conduction edges were within about 0.8 eV, as often high as low. MgO's was about 3 eV too low, and that of an oxide of Al and Ti 1.5 eV too high. So a change in the barrier for electrons between insulators was no better than predicting none.", "caveats": ["By our own rule, a cell is partly crystallised if its cations' strongest Bragg peak is over half a perfect crystal's. Glassy ones have 0.15 to 0.4 of it, and some lie between.", "The hybrid's gaps of these glasses can miss those of real films by about 2 eV either way. Silica's is 9.9 eV against a measured 8.9 (Afanas'ev and Stesmans, 2000), and MgO's barriers on GaN are 2.3 eV for holes and 0.1 for electrons, against a measured 1.2 and 2.8 (Supardan and colleagues, 2019)."], "against_photoemission": "This very pair wasn't compared. In the check's TiO₂ on GaN, the insulator's conduction edge over the channel's valence edge is 0.53 eV above one group's measured value, and the barrier for holes is 0.34 eV above one group's measured value. This design may miss by another amount.", "quench_ps": 13.8, "partly_crystallised": false, "strongest_bragg_peak_of_the_cations": 0.357, "barriers_ev": {"electrons": 0.981, "holes": 0.669}, "r2scan_gap_at_one_k_point_ev": 2.336, "largest_force_left_ev_angstrom": 0.088, "structure_from_learned_potential": {"lattice_angstrom": [[9.567, 5.524, 0.0], [-9.567, 5.524, 0.0], [0.0, 0.0, 46.555]], "sites_fractional": [["Ga", 0.0025, 0.5015, 0.5995], ["Ga", 0.1703, 0.8332, 0.602], ["Ga", 0.9993, 0.0011, 0.6017], ["Ga", 0.1691, 0.3314, 0.6026], ["Ga", 0.3322, 0.6635, 0.6029], ["Ga", 0.3326, 0.1632, 0.6026], ["Ga", 0.4988, 0.5012, 0.6042], ["Ga", 0.6692, 0.836, 0.6029], ["Ga", 0.5025, 0.0033, 0.6021], ["Ga", 0.6692, 0.3324, 0.6028], ["Ga", 0.8315, 0.6638, 0.6033], ["Ga", 0.8318, 0.1657, 0.6027], ["N", 0.1699, 0.6678, 0.5877], ["N", 0.3348, 0.9999, 0.5881], ["N", 0.168, 0.1653, 0.5883], ["N", 0.3333, 0.4989, 0.5886], ["N", 0.4993, 0.8326, 0.5903], ["N", 0.501, 0.3337, 0.5909], ["N", 0.6662, 0.6667, 0.5899], ["N", 0.8341, 0.0016, 0.588], ["N", 0.6685, 0.1678, 0.588], ["N", 0.8326, 0.499, 0.588], ["N", 0.0002, 0.8321, 0.5904], ["N", 0.0013, 0.3313, 0.5896], ["Ga", 0.1679, 0.6673, 0.5463], ["Ga", 0.3337, 0.0002, 0.5466], ["Ga", 0.167, 0.1666, 0.5467], ["Ga", 0.3335, 0.4999, 0.547], ["Ga", 0.4999, 0.8331, 0.5474], ["Ga", 0.5002, 0.3336, 0.5477], ["Ga", 0.6664, 0.6666, 0.5475], ["Ga", 0.8333, 0.0003, 0.5466], ["Ga", 0.6671, 0.1671, 0.5466], ["Ga", 0.8326, 0.4998, 0.5465], ["Ga", 0.9998, 0.8329, 0.5474], ["Ga", 0.0001, 0.3322, 0.547], ["N", 0.0, 0.5, 0.5331], ["N", 0.1667, 0.8333, 0.5331], ["N", 0.0, 0.0, 0.5331], ["N", 0.1667, 0.3333, 0.5331], ["N", 0.3333, 0.6667, 0.5331], ["N", 0.3333, 0.1667, 0.5331], ["N", 0.5, 0.5, 0.5331], ["N", 0.6667, 0.8333, 0.5331], ["N", 0.5, 0.0, 0.5331], ["N", 0.6667, 0.3333, 0.5331], ["N", 0.8333, 0.6667, 0.5331], ["N", 0.8333, 0.1667, 0.5331], ["Ga", 0.0, 0.5, 0.4911], ["Ga", 0.1667, 0.8333, 0.4911], ["Ga", 0.0, 0.0, 0.4911], ["Ga", 0.1667, 0.3333, 0.4911], ["Ga", 0.3333, 0.6667, 0.4911], ["Ga", 0.3333, 0.1667, 0.4911], ["Ga", 0.5, 0.5, 0.4911], ["Ga", 0.6667, 0.8333, 0.4911], ["Ga", 0.5, 0.0, 0.4911], ["Ga", 0.6667, 0.3333, 0.4911], ["Ga", 0.8333, 0.6667, 0.4911], ["Ga", 0.8333, 0.1667, 0.4911], ["N", 0.1667, 0.6667, 0.4773], ["N", 0.3333, 1.0, 0.4773], ["N", 0.1667, 0.1667, 0.4773], ["N", 0.3333, 0.5, 0.4773], ["N", 0.5, 0.8333, 0.4773], ["N", 0.5, 0.3333, 0.4773], ["N", 0.6667, 0.6667, 0.4773], ["N", 0.8333, 1.0, 0.4773], ["N", 0.6667, 0.1667, 0.4773], ["N", 0.8333, 0.5, 0.4773], ["N", 0.0, 0.8333, 0.4773], ["N", 1.0, 0.3333, 0.4773], ["Ga", 0.1667, 0.6667, 0.4353], ["Ga", 0.3333, 1.0, 0.4353], ["Ga", 0.1667, 0.1667, 0.4353], ["Ga", 0.3333, 0.5, 0.4353], ["Ga", 0.5, 0.8333, 0.4353], ["Ga", 0.5, 0.3333, 0.4353], ["Ga", 0.6667, 0.6667, 0.4353], ["Ga", 0.8333, 1.0, 0.4353], ["Ga", 0.6667, 0.1667, 0.4353], ["Ga", 0.8333, 0.5, 0.4353], ["Ga", 0.0, 0.8333, 0.4353], ["Ga", 1.0, 0.3333, 0.4353], ["N", 0.0, 0.5, 0.4216], ["N", 0.1667, 0.8333, 0.4216], ["N", 0.0, 0.0, 0.4216], ["N", 0.1667, 0.3333, 0.4216], ["N", 0.3333, 0.6667, 0.4216], ["N", 0.3333, 0.1667, 0.4216], ["N", 0.5, 0.5, 0.4216], ["N", 0.6667, 0.8333, 0.4216], ["N", 0.5, 0.0, 0.4216], ["N", 0.6667, 0.3333, 0.4216], ["N", 0.8333, 0.6667, 0.4216], ["N", 0.8333, 0.1667, 0.4216], ["Ga", 0.0, 0.5, 0.3795], ["Ga", 0.1667, 0.8333, 0.3795], ["Ga", 0.0, 0.0, 0.3795], ["Ga", 0.1667, 0.3333, 0.3795], ["Ga", 0.3333, 0.6667, 0.3795], ["Ga", 0.3333, 0.1667, 0.3795], ["Ga", 0.5, 0.5, 0.3795], ["Ga", 0.6667, 0.8333, 0.3795], ["Ga", 0.5, 0.0, 0.3795], ["Ga", 0.6667, 0.3333, 0.3795], ["Ga", 0.8333, 0.6667, 0.3795], ["Ga", 0.8333, 0.1667, 0.3795], ["N", 0.1667, 0.6667, 0.3658], ["N", 0.3333, 1.0, 0.3658], ["N", 0.1667, 0.1667, 0.3658], ["N", 0.3333, 0.5, 0.3658], ["N", 0.5, 0.8333, 0.3658], ["N", 0.5, 0.3333, 0.3658], ["N", 0.6667, 0.6667, 0.3658], ["N", 0.8333, 1.0, 0.3658], ["N", 0.6667, 0.1667, 0.3658], ["N", 0.8333, 0.5, 0.3658], ["N", 0.0, 0.8333, 0.3658], ["N", 1.0, 0.3333, 0.3658], ["H", 0.3333, 1.0, 0.3439], ["H", 0.1667, 0.1667, 0.3439], ["H", 0.3333, 0.5, 0.3439], ["H", 0.5, 0.8333, 0.3439], ["H", 0.6667, 0.6667, 0.3439], ["H", 0.6667, 0.1667, 0.3439], ["H", 0.8333, 0.5, 0.3439], ["H", 0.0, 0.8333, 0.3439], ["H", 1.0, 0.3333, 0.3439], ["Ga", 0.9967, 0.5076, 0.0003], ["Ga", 0.1608, 0.8376, 0.0014], ["Ga", 0.9943, 0.0008, 0.001], ["Ga", 0.1586, 0.3351, 0.9984], ["Ga", 0.3271, 0.6716, 0.997], ["Ga", 0.3277, 0.1672, 0.9986], ["Ga", 0.4946, 0.5103, 0.9979], ["Ga", 0.6629, 0.8382, 0.0011], ["Ga", 0.4979, 0.0057, 0.0012], ["Ga", 0.6689, 0.3387, 0.0039], ["Ga", 0.8287, 0.6724, 0.0002], ["Ga", 0.8322, 0.172, 0.9999], ["N", 0.1659, 0.6722, 0.0139], ["N", 0.3307, 0.0044, 0.0141], ["N", 0.1636, 0.1697, 0.0129], ["N", 0.3248, 0.5029, 0.0123], ["N", 0.4937, 0.8352, 0.0132], ["N", 0.4951, 0.3391, 0.0117], ["N", 0.6616, 0.6704, 0.014], ["N", 0.8303, 0.004, 0.0144], ["N", 0.6659, 0.1694, 0.0153], ["N", 0.8321, 0.5089, 0.0152], ["N", 0.9936, 0.835, 0.0149], ["N", 0.9958, 0.3396, 0.0136], ["Ga", 0.1675, 0.6672, 0.0555], ["Ga", 0.3332, 0.0008, 0.0558], ["Ga", 0.1666, 0.1674, 0.0552], ["Ga", 0.3318, 0.5006, 0.0546], ["Ga", 0.4984, 0.8327, 0.0554], ["Ga", 0.4983, 0.3343, 0.055], ["Ga", 0.666, 0.6666, 0.0557], ["Ga", 0.833, 0.0005, 0.056], ["Ga", 0.6672, 0.1664, 0.0565], ["Ga", 0.8343, 0.502, 0.0564], ["Ga", 0.999, 0.8331, 0.0562], ["Ga", 0.9996, 0.3342, 0.0554], ["N", 0.0, 0.5, 0.0695], ["N", 0.1667, 0.8333, 0.0695], ["N", 0.0, 0.0, 0.0695], ["N", 0.1667, 0.3333, 0.0695], ["N", 0.3333, 0.6667, 0.0695], ["N", 0.3333, 0.1667, 0.0695], ["N", 0.5, 0.5, 0.0695], ["N", 0.6667, 0.8333, 0.0695], ["N", 0.5, 0.0, 0.0695], ["N", 0.6667, 0.3333, 0.0695], ["N", 0.8333, 0.6667, 0.0695], ["N", 0.8333, 0.1667, 0.0695], ["Ga", 0.0, 0.5, 0.1116], ["Ga", 0.1667, 0.8333, 0.1116], ["Ga", 0.0, 0.0, 0.1116], ["Ga", 0.1667, 0.3333, 0.1116], ["Ga", 0.3333, 0.6667, 0.1116], ["Ga", 0.3333, 0.1667, 0.1116], ["Ga", 0.5, 0.5, 0.1116], ["Ga", 0.6667, 0.8333, 0.1116], ["Ga", 0.5, 0.0, 0.1116], ["Ga", 0.6667, 0.3333, 0.1116], ["Ga", 0.8333, 0.6667, 0.1116], ["Ga", 0.8333, 0.1667, 0.1116], ["N", 0.1667, 0.6667, 0.1253], ["N", 0.3333, 1.0, 0.1253], ["N", 0.1667, 0.1667, 0.1253], ["N", 0.3333, 0.5, 0.1253], ["N", 0.5, 0.8333, 0.1253], ["N", 0.5, 0.3333, 0.1253], ["N", 0.6667, 0.6667, 0.1253], ["N", 0.8333, 1.0, 0.1253], ["N", 0.6667, 0.1667, 0.1253], ["N", 0.8333, 0.5, 0.1253], ["N", 0.0, 0.8333, 0.1253], ["N", 1.0, 0.3333, 0.1253], ["Ga", 0.1667, 0.6667, 0.1674], ["Ga", 0.3333, 1.0, 0.1674], ["Ga", 0.1667, 0.1667, 0.1674], ["Ga", 0.3333, 0.5, 0.1674], ["Ga", 0.5, 0.8333, 0.1674], ["Ga", 0.5, 0.3333, 0.1674], ["Ga", 0.6667, 0.6667, 0.1674], ["Ga", 0.8333, 1.0, 0.1674], ["Ga", 0.6667, 0.1667, 0.1674], ["Ga", 0.8333, 0.5, 0.1674], ["Ga", 0.0, 0.8333, 0.1674], ["Ga", 1.0, 0.3333, 0.1674], ["N", 0.0, 0.5, 0.1811], ["N", 0.1667, 0.8333, 0.1811], ["N", 0.0, 0.0, 0.1811], ["N", 0.1667, 0.3333, 0.1811], ["N", 0.3333, 0.6667, 0.1811], ["N", 0.3333, 0.1667, 0.1811], ["N", 0.5, 0.5, 0.1811], ["N", 0.6667, 0.8333, 0.1811], ["N", 0.5, 0.0, 0.1811], ["N", 0.6667, 0.3333, 0.1811], ["N", 0.8333, 0.6667, 0.1811], ["N", 0.8333, 0.1667, 0.1811], ["Ga", 0.0, 0.5, 0.2231], ["Ga", 0.1667, 0.8333, 0.2231], ["Ga", 0.0, 0.0, 0.2231], ["Ga", 0.1667, 0.3333, 0.2231], ["Ga", 0.3333, 0.6667, 0.2231], ["Ga", 0.3333, 0.1667, 0.2231], ["Ga", 0.5, 0.5, 0.2231], ["Ga", 0.6667, 0.8333, 0.2231], ["Ga", 0.5, 0.0, 0.2231], ["Ga", 0.6667, 0.3333, 0.2231], ["Ga", 0.8333, 0.6667, 0.2231], ["Ga", 0.8333, 0.1667, 0.2231], ["N", 0.1667, 0.6667, 0.2369], ["N", 0.3333, 1.0, 0.2369], ["N", 0.1667, 0.1667, 0.2369], ["N", 0.3333, 0.5, 0.2369], ["N", 0.5, 0.8333, 0.2369], ["N", 0.5, 0.3333, 0.2369], ["N", 0.6667, 0.6667, 0.2369], ["N", 0.8333, 1.0, 0.2369], ["N", 0.6667, 0.1667, 0.2369], ["N", 0.8333, 0.5, 0.2369], ["N", 0.0, 0.8333, 0.2369], ["N", 1.0, 0.3333, 0.2369], ["H", 0.3333, 1.0, 0.2588], ["H", 0.1667, 0.1667, 0.2588], ["H", 0.3333, 0.5, 0.2588], ["H", 0.5, 0.8333, 0.2588], ["H", 0.6667, 0.6667, 0.2588], ["H", 0.6667, 0.1667, 0.2588], ["H", 0.8333, 0.5, 0.2588], ["H", 0.0, 0.8333, 0.2588], ["H", 1.0, 0.3333, 0.2588], ["O", 0.8071, 0.1514, 0.6428], ["O", 0.2136, 0.5837, 0.783], ["O", 0.0398, 0.5431, 0.7439], ["O", 0.2096, 0.8317, 0.641], ["O", 0.9857, 0.3236, 0.9065], ["O", 0.9823, 0.9761, 0.9615], ["Ti", 0.8303, 0.994, 0.6646], ["Ti", 0.669, 0.8966, 0.8808], ["O", 0.7035, 0.3338, 0.6428], ["Ti", 0.8609, 0.5089, 0.6592], ["O", 0.8172, 0.8644, 0.6905], ["O", 0.6981, 0.3454, 0.965], ["Ti", 0.9575, 0.4559, 0.8876], ["O", 0.0094, 0.6237, 0.687], ["O", 0.1174, 0.3119, 0.9599], ["O", 0.663, 0.1677, 0.9176], ["O", 0.7821, 0.3908, 0.8139], ["Ti", 0.7847, 0.5097, 0.9411], ["O", 0.0041, 0.3024, 0.7248], ["Ti", 0.882, 0.5786, 0.8233], ["O", 0.0474, 0.6485, 0.8034], ["O", 0.8175, 0.01, 0.9179], ["O", 0.8222, 0.9026, 0.8641], ["Hf", 0.1434, 0.6958, 0.9367], ["O", 0.1669, 0.6196, 0.8984], ["Ti", 0.0022, 0.4702, 0.7075], ["O", 0.9575, 0.8564, 0.9127], ["O", 0.8349, 0.1536, 0.9604], ["O", 0.2857, 0.3115, 0.6896], ["O", 0.5427, 0.8795, 0.9144], ["Hf", 0.4831, 0.9467, 0.8309], ["O", 0.7995, 0.6676, 0.9597], ["O", 0.214, 0.9051, 0.913], ["O", 0.9257, 0.5694, 0.9133], ["O", 0.7677, 0.3527, 0.8756], ["O", 0.2673, 0.5611, 0.8455], ["O", 0.5213, 0.7975, 0.8556], ["O", 0.4247, 0.575, 0.7003], ["O", 0.6206, 0.3483, 0.7671], ["O", 0.2353, 0.4236, 0.7444], ["Ti", 0.2962, 0.9871, 0.8772], ["Hf", 0.2018, 0.7605, 0.7699], ["O", 0.0108, 0.5289, 0.6388], ["O", 0.4618, 0.0982, 0.8506], ["O", 0.1452, 0.8479, 0.9626], ["Ti", 0.137, 0.0009, 0.9364], ["O", 0.4402, 0.1475, 0.8996], ["Hf", 0.6557, 0.541, 0.7682], ["O", 0.8176, 0.6256, 0.6423], ["O", 0.8609, 0.2809, 0.766], ["O", 0.8236, 0.3567, 0.69], ["O", 0.0026, 0.5106, 0.8502], ["O", 0.9931, 0.5485, 0.9622], ["Ti", 0.6761, 0.1721, 0.6659], ["Ti", 0.1592, 0.261, 0.7193], ["O", 0.1903, 0.3178, 0.6421], ["Ti", 0.1633, 0.1566, 0.6634], ["Ti", 0.1864, 0.9817, 0.7309], ["O", 0.3346, 0.969, 0.7437], ["Ti", 0.0749, 0.4141, 0.7648], ["O", 0.0749, 0.8283, 0.7502], ["O", 0.6193, 0.081, 0.746], ["O", 0.6229, 0.4163, 0.9228], ["O", 0.7014, 0.8709, 0.6415], ["O", 0.6661, 0.7378, 0.9124], ["O", 0.1386, 0.973, 0.862], ["Hf", 0.8083, 0.1312, 0.7342], ["O", 0.4999, 0.5812, 0.7642], ["Ti", 0.9533, 0.8535, 0.8717], ["O", 0.6604, 0.8532, 0.9611], ["Ti", 0.401, 0.612, 0.7375], ["O", 0.1757, 0.1381, 0.7414], ["O", 0.7553, 0.6668, 0.7366], ["O", 0.3047, 0.6294, 0.6429], ["O", 0.5135, 0.0462, 0.641], ["O", 0.3194, 0.8424, 0.8646], ["O", 0.0297, 0.1334, 0.6907], ["Ti", 0.7467, 0.8197, 0.7257], ["O", 0.503, 0.0921, 0.6908], ["O", 0.6206, 0.0959, 0.8057], ["O", 0.3921, 0.6, 0.9035], ["O", 0.4818, 0.5619, 0.9606], ["O", 0.8975, 0.6898, 0.8554], ["Ti", 0.3425, 0.9975, 0.666], ["O", 0.1629, 0.5143, 0.6873], ["Ti", 0.4875, 0.6862, 0.9351], ["Ti", 0.7032, 0.2596, 0.7861], ["O", 0.3356, 0.8602, 0.8015], ["O", 0.7726, 0.6242, 0.8017], ["O", 0.6677, 0.0554, 0.8667], ["O", 0.1214, 0.1361, 0.9192], ["O", 0.3268, 0.1468, 0.9581], ["Ti", 0.1873, 0.6764, 0.6655], ["O", 0.5743, 0.8109, 0.7262], ["O", 0.7312, 0.0669, 0.6925], ["O", 0.9973, 0.0294, 0.6414], ["O", 0.8441, 0.9828, 0.7458], ["O", 0.3155, 0.695, 0.9564], ["Ti", 0.1269, 0.5273, 0.8203], ["O", 0.2091, 0.0125, 0.69], ["O", 0.3209, 0.8297, 0.6865], ["O", 0.5289, 0.0455, 0.9622], ["O", 0.4727, 0.5088, 0.6433], ["Hf", 0.4746, 0.9325, 0.7217], ["Ti", 0.6185, 0.185, 0.8784], ["Ti", 0.8103, 0.8451, 0.9353], ["O", 0.3013, 0.1239, 0.642], ["Ti", 0.3383, 0.4907, 0.6664], ["O", 0.0516, 0.3603, 0.8035], ["Ti", 0.9997, 0.2061, 0.9325], ["Ti", 0.33, 0.6744, 0.8756], ["O", 0.333, 0.7389, 0.7407], ["Ti", 0.6638, 0.0259, 0.9391], ["Hf", 0.5204, 0.2152, 0.9387]]}, "structure_after_r2scan": {"lattice_angstrom": [[9.567, 5.524, 0.0], [-9.567, 5.524, 0.0], [0.0, 0.0, 46.555]], "sites_fractional": [["Ga", 0.004, 0.5001, 0.5997], ["Ga", 0.1728, 0.8317, 0.6025], ["Ga", 0.001, 0.9998, 0.6018], ["Ga", 0.1708, 0.3298, 0.6027], ["Ga", 0.3338, 0.6615, 0.603], ["Ga", 0.3342, 0.1609, 0.6028], ["Ga", 0.5007, 0.4994, 0.604], ["Ga", 0.6709, 0.8343, 0.6032], ["Ga", 0.5045, 0.0026, 0.6022], ["Ga", 0.6718, 0.331, 0.6032], ["Ga", 0.8334, 0.6622, 0.6037], ["Ga", 0.8334, 0.1636, 0.6029], ["N", 0.1716, 0.6664, 0.5878], ["N", 0.3364, 0.9981, 0.5881], ["N", 0.1699, 0.1639, 0.5883], ["N", 0.3348, 0.4972, 0.5885], ["N", 0.5012, 0.8316, 0.5904], ["N", 0.5028, 0.3316, 0.591], ["N", 0.6683, 0.6654, 0.5899], ["N", 0.8357, 0.9999, 0.5881], ["N", 0.6707, 0.1669, 0.5881], ["N", 0.8345, 0.4978, 0.5881], ["N", 0.0024, 0.8308, 0.5906], ["N", 0.0028, 0.33, 0.5897], ["Ga", 0.168, 0.6673, 0.5465], ["Ga", 0.3338, 0.9999, 0.5467], ["Ga", 0.1673, 0.1665, 0.5468], ["Ga", 0.3335, 0.4997, 0.547], ["Ga", 0.5001, 0.8331, 0.5476], ["Ga", 0.5005, 0.3333, 0.5478], ["Ga", 0.6668, 0.6665, 0.5476], ["Ga", 0.8335, 0.0002, 0.5467], ["Ga", 0.6674, 0.167, 0.5467], ["Ga", 0.8328, 0.4997, 0.5467], ["Ga", 0.0002, 0.8327, 0.5476], ["Ga", 0.0003, 0.3321, 0.5472], ["N", 0.0, 0.5, 0.5331], ["N", 0.1667, 0.8333, 0.5331], ["N", 0.0, 0.0, 0.5331], ["N", 0.1667, 0.3333, 0.5331], ["N", 0.3333, 0.6667, 0.5331], ["N", 0.3333, 0.1667, 0.5331], ["N", 0.5, 0.5, 0.5331], ["N", 0.6667, 0.8333, 0.5331], ["N", 0.5, 0.0, 0.5331], ["N", 0.6667, 0.3333, 0.5331], ["N", 0.8333, 0.6667, 0.5331], ["N", 0.8333, 0.1667, 0.5331], ["Ga", 0.0, 0.5, 0.4911], ["Ga", 0.1667, 0.8333, 0.4911], ["Ga", 0.0, 0.0, 0.4911], ["Ga", 0.1667, 0.3333, 0.4911], ["Ga", 0.3333, 0.6667, 0.4911], ["Ga", 0.3333, 0.1667, 0.4911], ["Ga", 0.5, 0.5, 0.4911], ["Ga", 0.6667, 0.8333, 0.4911], ["Ga", 0.5, 0.0, 0.4911], ["Ga", 0.6667, 0.3333, 0.4911], ["Ga", 0.8333, 0.6667, 0.4911], ["Ga", 0.8333, 0.1667, 0.4911], ["N", 0.1667, 0.6667, 0.4773], ["N", 0.3333, 1.0, 0.4773], ["N", 0.1667, 0.1667, 0.4773], ["N", 0.3333, 0.5, 0.4773], ["N", 0.5, 0.8333, 0.4773], ["N", 0.5, 0.3333, 0.4773], ["N", 0.6667, 0.6667, 0.4773], ["N", 0.8333, 1.0, 0.4773], ["N", 0.6667, 0.1667, 0.4773], ["N", 0.8333, 0.5, 0.4773], ["N", 0.0, 0.8333, 0.4773], ["N", 1.0, 0.3333, 0.4773], ["Ga", 0.1667, 0.6667, 0.4353], ["Ga", 0.3333, 1.0, 0.4353], ["Ga", 0.1667, 0.1667, 0.4353], ["Ga", 0.3333, 0.5, 0.4353], ["Ga", 0.5, 0.8333, 0.4353], ["Ga", 0.5, 0.3333, 0.4353], ["Ga", 0.6667, 0.6667, 0.4353], ["Ga", 0.8333, 1.0, 0.4353], ["Ga", 0.6667, 0.1667, 0.4353], ["Ga", 0.8333, 0.5, 0.4353], ["Ga", 0.0, 0.8333, 0.4353], ["Ga", 1.0, 0.3333, 0.4353], ["N", 0.0, 0.5, 0.4216], ["N", 0.1667, 0.8333, 0.4216], ["N", 0.0, 0.0, 0.4216], ["N", 0.1667, 0.3333, 0.4216], ["N", 0.3333, 0.6667, 0.4216], ["N", 0.3333, 0.1667, 0.4216], ["N", 0.5, 0.5, 0.4216], ["N", 0.6667, 0.8333, 0.4216], ["N", 0.5, 0.0, 0.4216], ["N", 0.6667, 0.3333, 0.4216], ["N", 0.8333, 0.6667, 0.4216], ["N", 0.8333, 0.1667, 0.4216], ["Ga", 0.0, 0.5, 0.3795], ["Ga", 0.1667, 0.8333, 0.3795], ["Ga", 0.0, 0.0, 0.3795], ["Ga", 0.1667, 0.3333, 0.3795], ["Ga", 0.3333, 0.6667, 0.3795], ["Ga", 0.3333, 0.1667, 0.3795], ["Ga", 0.5, 0.5, 0.3795], ["Ga", 0.6667, 0.8333, 0.3795], ["Ga", 0.5, 0.0, 0.3795], ["Ga", 0.6667, 0.3333, 0.3795], ["Ga", 0.8333, 0.6667, 0.3795], ["Ga", 0.8333, 0.1667, 0.3795], ["N", 0.1667, 0.6667, 0.3658], ["N", 0.3333, 1.0, 0.3658], ["N", 0.1667, 0.1667, 0.3658], ["N", 0.3333, 0.5, 0.3658], ["N", 0.5, 0.8333, 0.3658], ["N", 0.5, 0.3333, 0.3658], ["N", 0.6667, 0.6667, 0.3658], ["N", 0.8333, 1.0, 0.3658], ["N", 0.6667, 0.1667, 0.3658], ["N", 0.8333, 0.5, 0.3658], ["N", 0.0, 0.8333, 0.3658], ["N", 1.0, 0.3333, 0.3658], ["H", 0.3333, 1.0, 0.3439], ["H", 0.1667, 0.1667, 0.3439], ["H", 0.3333, 0.5, 0.3439], ["H", 0.5, 0.8333, 0.3439], ["H", 0.6667, 0.6667, 0.3439], ["H", 0.6667, 0.1667, 0.3439], ["H", 0.8333, 0.5, 0.3439], ["H", 0.0, 0.8333, 0.3439], ["H", 1.0, 0.3333, 0.3439], ["Ga", 0.998, 0.5053, 0.0003], ["Ga", 0.162, 0.835, 0.0012], ["Ga", 0.996, 0.9985, 0.0005], ["Ga", 0.1602, 0.3324, 0.9983], ["Ga", 0.3283, 0.6691, 0.9972], ["Ga", 0.3297, 0.1648, 0.9982], ["Ga", 0.4962, 0.5077, 0.9982], ["Ga", 0.6649, 0.8359, 0.001], ["Ga", 0.4997, 0.0032, 0.001], ["Ga", 0.6702, 0.336, 0.0038], ["Ga", 0.8298, 0.6695, 0.0002], ["Ga", 0.8336, 0.1693, 0.9997], ["N", 0.1672, 0.6703, 0.0139], ["N", 0.3323, 0.0021, 0.0138], ["N", 0.1653, 0.1671, 0.0126], ["N", 0.3262, 0.5008, 0.0122], ["N", 0.4956, 0.8329, 0.013], ["N", 0.4967, 0.3367, 0.0117], ["N", 0.6635, 0.6685, 0.0139], ["N", 0.8324, 0.002, 0.0142], ["N", 0.6677, 0.1671, 0.0152], ["N", 0.8333, 0.5066, 0.0151], ["N", 0.9951, 0.833, 0.0147], ["N", 0.9972, 0.3371, 0.0134], ["Ga", 0.1675, 0.6671, 0.0555], ["Ga", 0.3333, 0.0005, 0.0557], ["Ga", 0.1667, 0.167, 0.0551], ["Ga", 0.3319, 0.5003, 0.0547], ["Ga", 0.4986, 0.8326, 0.0553], ["Ga", 0.4984, 0.334, 0.055], ["Ga", 0.6664, 0.6666, 0.0557], ["Ga", 0.8334, 0.0004, 0.0558], ["Ga", 0.6674, 0.1661, 0.0564], ["Ga", 0.8345, 0.5019, 0.0564], ["Ga", 0.999, 0.833, 0.0561], ["Ga", 0.9997, 0.3338, 0.0553], ["N", 0.0, 0.5, 0.0695], ["N", 0.1667, 0.8333, 0.0695], ["N", 0.0, 0.0, 0.0695], ["N", 0.1667, 0.3333, 0.0695], ["N", 0.3333, 0.6667, 0.0695], ["N", 0.3333, 0.1667, 0.0695], ["N", 0.5, 0.5, 0.0695], ["N", 0.6667, 0.8333, 0.0695], ["N", 0.5, 0.0, 0.0695], ["N", 0.6667, 0.3333, 0.0695], ["N", 0.8333, 0.6667, 0.0695], ["N", 0.8333, 0.1667, 0.0695], ["Ga", 0.0, 0.5, 0.1116], ["Ga", 0.1667, 0.8333, 0.1116], ["Ga", 0.0, 0.0, 0.1116], ["Ga", 0.1667, 0.3333, 0.1116], ["Ga", 0.3333, 0.6667, 0.1116], ["Ga", 0.3333, 0.1667, 0.1116], ["Ga", 0.5, 0.5, 0.1116], ["Ga", 0.6667, 0.8333, 0.1116], ["Ga", 0.5, 0.0, 0.1116], ["Ga", 0.6667, 0.3333, 0.1116], ["Ga", 0.8333, 0.6667, 0.1116], ["Ga", 0.8333, 0.1667, 0.1116], ["N", 0.1667, 0.6667, 0.1253], ["N", 0.3333, 1.0, 0.1253], ["N", 0.1667, 0.1667, 0.1253], ["N", 0.3333, 0.5, 0.1253], ["N", 0.5, 0.8333, 0.1253], ["N", 0.5, 0.3333, 0.1253], ["N", 0.6667, 0.6667, 0.1253], ["N", 0.8333, 1.0, 0.1253], ["N", 0.6667, 0.1667, 0.1253], ["N", 0.8333, 0.5, 0.1253], ["N", 0.0, 0.8333, 0.1253], ["N", 1.0, 0.3333, 0.1253], ["Ga", 0.1667, 0.6667, 0.1674], ["Ga", 0.3333, 1.0, 0.1674], ["Ga", 0.1667, 0.1667, 0.1674], ["Ga", 0.3333, 0.5, 0.1674], ["Ga", 0.5, 0.8333, 0.1674], ["Ga", 0.5, 0.3333, 0.1674], ["Ga", 0.6667, 0.6667, 0.1674], ["Ga", 0.8333, 1.0, 0.1674], ["Ga", 0.6667, 0.1667, 0.1674], ["Ga", 0.8333, 0.5, 0.1674], ["Ga", 0.0, 0.8333, 0.1674], ["Ga", 1.0, 0.3333, 0.1674], ["N", 0.0, 0.5, 0.1811], ["N", 0.1667, 0.8333, 0.1811], ["N", 0.0, 0.0, 0.1811], ["N", 0.1667, 0.3333, 0.1811], ["N", 0.3333, 0.6667, 0.1811], ["N", 0.3333, 0.1667, 0.1811], ["N", 0.5, 0.5, 0.1811], ["N", 0.6667, 0.8333, 0.1811], ["N", 0.5, 0.0, 0.1811], ["N", 0.6667, 0.3333, 0.1811], ["N", 0.8333, 0.6667, 0.1811], ["N", 0.8333, 0.1667, 0.1811], ["Ga", 0.0, 0.5, 0.2231], ["Ga", 0.1667, 0.8333, 0.2231], ["Ga", 0.0, 0.0, 0.2231], ["Ga", 0.1667, 0.3333, 0.2231], ["Ga", 0.3333, 0.6667, 0.2231], ["Ga", 0.3333, 0.1667, 0.2231], ["Ga", 0.5, 0.5, 0.2231], ["Ga", 0.6667, 0.8333, 0.2231], ["Ga", 0.5, 0.0, 0.2231], ["Ga", 0.6667, 0.3333, 0.2231], ["Ga", 0.8333, 0.6667, 0.2231], ["Ga", 0.8333, 0.1667, 0.2231], ["N", 0.1667, 0.6667, 0.2369], ["N", 0.3333, 1.0, 0.2369], ["N", 0.1667, 0.1667, 0.2369], ["N", 0.3333, 0.5, 0.2369], ["N", 0.5, 0.8333, 0.2369], ["N", 0.5, 0.3333, 0.2369], ["N", 0.6667, 0.6667, 0.2369], ["N", 0.8333, 1.0, 0.2369], ["N", 0.6667, 0.1667, 0.2369], ["N", 0.8333, 0.5, 0.2369], ["N", 0.0, 0.8333, 0.2369], ["N", 1.0, 0.3333, 0.2369], ["H", 0.3333, 1.0, 0.2588], ["H", 0.1667, 0.1667, 0.2588], ["H", 0.3333, 0.5, 0.2588], ["H", 0.5, 0.8333, 0.2588], ["H", 0.6667, 0.6667, 0.2588], ["H", 0.6667, 0.1667, 0.2588], ["H", 0.8333, 0.5, 0.2588], ["H", 0.0, 0.8333, 0.2588], ["H", 1.0, 0.3333, 0.2588], ["O", 0.8115, 0.1464, 0.6427], ["O", 0.222, 0.575, 0.7829], ["O", 0.0468, 0.5321, 0.7437], ["O", 0.2159, 0.8274, 0.6412], ["O", 0.9889, 0.3133, 0.9067], ["O", 0.9851, 0.9723, 0.9609], ["Ti", 0.8347, 0.9862, 0.6648], ["Ti", 0.6772, 0.8846, 0.8814], ["O", 0.7103, 0.3322, 0.6428], ["Ti", 0.8663, 0.5063, 0.6597], ["O", 0.8246, 0.8564, 0.6902], ["O", 0.7004, 0.3394, 0.965], ["Ti", 0.9642, 0.4463, 0.8875], ["O", 0.0167, 0.6177, 0.6873], ["O", 0.1213, 0.3036, 0.9598], ["O", 0.668, 0.1606, 0.9176], ["O", 0.796, 0.3809, 0.8132], ["Ti", 0.7911, 0.5034, 0.941], ["O", 0.0136, 0.2941, 0.7244], ["Ti", 0.8934, 0.5693, 0.8232], ["O", 0.0593, 0.6411, 0.8036], ["O", 0.821, 0.0016, 0.9177], ["O", 0.8297, 0.8917, 0.8641], ["Hf", 0.1467, 0.6887, 0.9363], ["O", 0.172, 0.6112, 0.8981], ["Ti", 0.0092, 0.4614, 0.7074], ["O", 0.9609, 0.8448, 0.9128], ["O", 0.8381, 0.1461, 0.9603], ["O", 0.2935, 0.3062, 0.6889], ["O", 0.5455, 0.8705, 0.9145], ["Hf", 0.4958, 0.9388, 0.8315], ["O", 0.804, 0.6626, 0.9594], ["O", 0.2185, 0.896, 0.9126], ["O", 0.9313, 0.5604, 0.9129], ["O", 0.7757, 0.3438, 0.8751], ["O", 0.2778, 0.5527, 0.8455], ["O", 0.5302, 0.7874, 0.8561], ["O", 0.4317, 0.5687, 0.6995], ["O", 0.6349, 0.3386, 0.7659], ["O", 0.2459, 0.4183, 0.7437], ["Ti", 0.3045, 0.9797, 0.8767], ["Hf", 0.2154, 0.7546, 0.7706], ["O", 0.015, 0.5251, 0.639], ["O", 0.4695, 0.0892, 0.8501], ["O", 0.1451, 0.8396, 0.9622], ["Ti", 0.1431, 0.993, 0.9359], ["O", 0.4458, 0.1379, 0.8993], ["Hf", 0.6682, 0.5305, 0.7678], ["O", 0.8253, 0.6236, 0.6425], ["O", 0.873, 0.2676, 0.7662], ["O", 0.8298, 0.3488, 0.6895], ["O", 0.0113, 0.4989, 0.8498], ["O", 0.9962, 0.5423, 0.962], ["Ti", 0.6858, 0.1711, 0.6665], ["Ti", 0.1696, 0.2535, 0.7191], ["O", 0.193, 0.314, 0.642], ["Ti", 0.17, 0.1541, 0.6629], ["Ti", 0.201, 0.9776, 0.7315], ["O", 0.3494, 0.965, 0.7438], ["Ti", 0.0863, 0.405, 0.7647], ["O", 0.0897, 0.8235, 0.7505], ["O", 0.6322, 0.0693, 0.746], ["O", 0.6315, 0.4089, 0.922], ["O", 0.7039, 0.8653, 0.6417], ["O", 0.6707, 0.7323, 0.912], ["O", 0.1458, 0.9646, 0.8616], ["Hf", 0.8204, 0.1193, 0.7342], ["O", 0.5139, 0.5729, 0.7632], ["Ti", 0.962, 0.8442, 0.8717], ["O", 0.664, 0.8461, 0.961], ["Ti", 0.4138, 0.6062, 0.737], ["O", 0.1898, 0.1345, 0.7417], ["O", 0.7694, 0.6558, 0.7361], ["O", 0.3082, 0.6237, 0.6426], ["O", 0.518, 0.0452, 0.6409], ["O", 0.328, 0.8343, 0.8646], ["O", 0.0387, 0.1248, 0.6912], ["Ti", 0.7561, 0.8075, 0.7256], ["O", 0.5145, 0.0855, 0.691], ["O", 0.6312, 0.0862, 0.8057], ["O", 0.3973, 0.5914, 0.9037], ["O", 0.4871, 0.5553, 0.9605], ["O", 0.9084, 0.68, 0.8557], ["Ti", 0.3506, 0.9918, 0.6661], ["O", 0.1696, 0.5081, 0.6868], ["Ti", 0.4907, 0.6795, 0.9353], ["Ti", 0.7152, 0.249, 0.7858], ["O", 0.3493, 0.8512, 0.8018], ["O", 0.7855, 0.6151, 0.8011], ["O", 0.6736, 0.045, 0.867], ["O", 0.1234, 0.1256, 0.9186], ["O", 0.3311, 0.1404, 0.9577], ["Ti", 0.1922, 0.6712, 0.6658], ["O", 0.5845, 0.8018, 0.7254], ["O", 0.7422, 0.0618, 0.6923], ["O", 0.001, 0.0268, 0.6413], ["O", 0.8539, 0.9699, 0.7458], ["O", 0.318, 0.6876, 0.9563], ["Ti", 0.1372, 0.5167, 0.8204], ["O", 0.2213, 0.0073, 0.6905], ["O", 0.3293, 0.8238, 0.6864], ["O", 0.533, 0.039, 0.9619], ["O", 0.4778, 0.5041, 0.643], ["Hf", 0.4858, 0.9252, 0.7216], ["Ti", 0.6258, 0.1757, 0.8781], ["Ti", 0.8155, 0.8362, 0.9354], ["O", 0.3039, 0.1181, 0.642], ["Ti", 0.3431, 0.4859, 0.666], ["O", 0.0662, 0.35, 0.8033], ["Ti", 0.003, 0.1951, 0.9329], ["Ti", 0.3365, 0.6658, 0.8758], ["O", 0.3448, 0.7322, 0.7409], ["Ti", 0.6676, 0.018, 0.9389], ["Hf", 0.5259, 0.2085, 0.9384]]}, "definitions": "The barrier for holes is the channel's valence edge less the insulator's, and that for electrons is the insulator's conduction edge less the channel's. By our own rule, the glass's valence edge passes over one filled level for every 20 anions, which in oxides usually puts it 0.2 to 0.7 eV under the highest, and with nitrogen can put it further. Its conduction edge passes over up to as many empty levels that are spread over fewer than ten atoms.", "run_times": ["r²SCAN and HSE06 on the channel's crystal (4 atoms): 11 s on 16 vCPUs (Intel Xeon).", "melt, quench and vibrations of the glass with PET-MAD, 6 runs (105 atoms): 1,801 to 2,863 s each on 4 vCPUs (AMD EPYC).", "r²SCAN relaxation of the glass in the DFT code, 6 runs (105 atoms): 238 to 705 s each on 16 vCPUs (AMD EPYC, Intel Xeon).", "levels of the glass in the DFT code, once with HSE06 and twice with dielectric-dependent PBE0, 6 runs (105 atoms): 349 to 1,155 s each on 16 vCPUs (AMD EPYC, Intel Xeon).", "melt and quench of the insulator on the channel with PET-MAD, 10 runs (282 atoms): 697 to 2,134 s each on 16 vCPUs (AMD EPYC, Intel Xeon).", "r²SCAN relaxation of the stack in the DFT code, 10 runs (372 atoms): 369 to 894 s each on 16 vCPUs (AMD EPYC)."]}